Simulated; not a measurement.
{"formula": "FeCoAl12", "space_group": "Amm2", "property": "electric field gradients and quadrupole couplings", "method": {"name": "r²SCAN", "program": "dft", "known_error": "In our tests on 74 crystals, 83 quadrupole couplings of various elements lay typically 10% from the measured ones, and within 25% four times in five, though small ones can be far off."}, "notes": ["The gradients are for atoms at rest. Vzz is the tensor's principal value of largest size. A coupling is the size of eQVzz/h, for the isotope's tabulated quadrupole moment Q (Stone, IAEA, INDC(NDS)-0833, 2021). A site's number counts its element's sites in the structure's order.", "The remaining notes are on the crystal's structure and ground state.", "r²SCAN puts the magnetic metals Cr, Fe and Co too low in energy beside many of their compounds, so one that has been made can seem unstable, most of all where that element is among its competing phases."], "caution": "Some of these results are doubtful; see the notes after them.", "structure": {"cell": {"a": 8.677, "b": 7.371, "c": 6.412}, "sites": [["Fe", "2a", 0, 0, 0], ["Co", "2b", 0.5, 0, 0.0762], ["Al", "4c", 0.1515, 0, 0.6866], ["Al", "4c", 0.3481, 0, 0.392], ["Al", "4d", 0, 0.1808, 0.3318], ["Al", "4e", 0.5, 0.1816, 0.745], ["Al", "8f", 0.2499, 0.1779, 0.0378]], "relaxed_in": "r²SCAN", "starting_structure": "a guess, made by putting other elements into another crystal's structure, and relaxing or resizing it with learned potentials"}, "values": {"sites": {"Fe": {"Vzz_1e21_V_per_m2": 2.31, "asymmetry": 0.43}, "Co": {"Vzz_1e21_V_per_m2": 1.79, "asymmetry": 0.26, "isotope": "59Co", "quadrupole_coupling_size_MHz": 18.2, "highest_NQR_line_MHz": 3.86}, "Al1": {"Vzz_1e21_V_per_m2": -2.65, "asymmetry": 0.24, "Vzz_axis": "along its bonds to Al and Fe", "isotope": "27Al", "quadrupole_coupling_size_MHz": 9.41, "highest_NQR_line_MHz": 2.79}, "Al2": {"Vzz_1e21_V_per_m2": -2.1, "asymmetry": 0.56, "Vzz_axis": "along its bonds to Al and Co", "isotope": "27Al", "quadrupole_coupling_size_MHz": 7.44, "highest_NQR_line_MHz": 2.12}, "Al3": {"Vzz_1e21_V_per_m2": -3.24, "asymmetry": 0.35, "Vzz_axis": "at 17° to its shortest bond (to Fe)", "isotope": "27Al", "quadrupole_coupling_size_MHz": 11.5, "highest_NQR_line_MHz": 3.37}, "Al4": {"Vzz_1e21_V_per_m2": -2.54, "asymmetry": 0.25, "Vzz_axis": "at 17° to its shortest bond (to Co)", "isotope": "27Al", "quadrupole_coupling_size_MHz": 8.99, "highest_NQR_line_MHz": 2.66}, "Al5": {"Vzz_1e21_V_per_m2": 2.03, "asymmetry": 0.53, "Vzz_axis": "along c", "isotope": "27Al", "quadrupole_coupling_size_MHz": 7.19, "highest_NQR_line_MHz": 2.05}}}, "ground_state": {"method": "r²SCAN", "program": "dft", "energy_above_hull_meV_per_atom": 31, "magnetic_order": "none"}, "notes_on_the_results": {"notes": ["By Löwdin's projections, Al1's p orbital along the axis of Vzz holds 0.78 electrons, and the two across it 0.68 each on average; Al3's p orbital along the axis of Vzz holds 0.81 electrons, and the two across it 0.62 each on average; Al4's p orbital along the axis of Vzz holds 0.80 electrons, and the two across it 0.63 each on average. These counts move charge from anions to cations, so they compare only between sites with like neighbours, and to about 0.03 electron. In our tests an imbalance of under 0.2 electron followed the gradient poorly.", "At Fe and Co, a coarser mesh of k-points may change the gradient by up to a quarter, or by 0.04 × 10²¹ V/m² where it is small."]}, "run_times": {"this_property": ["r²SCAN single point with electric field gradients, 2 runs (14 atoms): 8 s (500 k-points) and 15 s (980 k-points) on 16 vCPUs (AMD EPYC).", "r²SCAN single point (14 atoms, 500 k-points): 11 s on 16 vCPUs (AMD EPYC).", "Together these used 9.1 vCPU-minutes."]}}